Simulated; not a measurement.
{"formula": "C5H11MnNO6", "space_group": "Cc", "property": "Bader charges", "method": {"name": "r²SCAN+U+rVV10 (U = 1.7 eV on Mn), with Bader's analysis of the density", "program": "our DFT code", "known_error": "In our tests on over 100 crystals, our DFT code's and VASP's mean charges of an element differed by 0.01 e in the median, and by about 0.3 e at most, in perchlorates, where our DFT code's match a calculation with all the electrons."}, "notes": ["Sites are numbered by element in the order of the structure's list, and are given only where an element's atoms differ by 0.05 e or more.", "A Bader charge is not an oxidation state: in a salt it's usually smaller, and in an alloy it also counts how the atoms share the space.", "Our own script averages the atoms' charges, and gives any maximum of the density on a bond between two like atoms of a non-metal or metalloid to those atoms.", "The remaining notes are on the crystal's structure and ground state.", "In our tests on oxides of divalent Mn or Ni, the gap in r²SCAN with a U was mostly too narrow, by up to 1.8 eV.", "r²SCAN+U+rVV10 can choose the wrong magnetic order, or give one to a crystal that really has none."], "caution": "The crystal's structure or ground state is in some doubt; see the notes after the results.", "values": {"mean_charges_e": {"N": -1.15, "H": 0.15, "Mn": 1.61, "C": 1.13, "O": -1.3}, "charges_of_unlike_sites_e": {"H1": 0.07, "H2": 0.07, "H3": 0.07, "H4": 0.06, "H5": 0.06, "H6": 0.08, "H7": 0.08, "H8": 0.05, "H9": 0.08, "H10": 0.5, "H11": 0.51, "C1": 1.7, "C2": 0.28, "C3": 1.72, "C4": 1.7, "C5": 0.27}, "mean_basin_volumes_Å3": {"N": 11.1, "H": 5.7, "Mn": 10.1, "C": 7.3, "O": 16.4}}, "structure": {"cell": {"a": 14.338, "b": 8.312, "c": 8.729, "beta": 121.81}, "sites": [["N", "4a", 0.0028, 0.1977, 0.0046], ["H", "4a", 0.0105, 0.3927, 0.8585], ["H", "4a", 0.0525, 0.336, 0.5162], ["H", "4a", 0.0622, 0.2074, 0.8313], ["H", "4a", 0.1118, 0.1677, 0.2836], ["H", "4a", 0.1128, 0.3624, 0.1963], ["H", "4a", 0.1756, 0.1969, 0.1569], ["H", "4a", 0.269, 0.0425, 0.0268], ["H", "4a", 0.2955, 0.4369, 0.4444], ["H", "4a", 0.4169, 0.2626, 0.2247], ["H", "4a", 0.4407, 0.253, 0.5184], ["H", "4a", 0.4903, 0.4264, 0.4873], ["Mn", "4a", 0.3014, 0.2514, 0.7652], ["C", "4a", 0.0534, 0.2031, 0.5175], ["C", "4a", 0.1083, 0.2333, 0.1729], ["C", "4a", 0.2645, 0.4752, 0.0024], ["C", "4a", 0.3287, 0.0281, 0.5114], ["C", "4a", 0.4974, 0.2367, 0.3425], ["O", "4a", 0.1437, 0.1317, 0.6011], ["O", "4a", 0.2504, 0.3331, 0.9453], ["O", "4a", 0.2456, 0.4752, 0.6193], ["O", "4a", 0.3562, 0.1644, 0.5872], ["O", "4a", 0.3653, 0.0299, 0.921], ["O", "4a", 0.4619, 0.3683, 0.9331]], "relaxed_in": "r²SCAN+U+rVV10 (U = 1.7 eV on Mn)", "starting_structure": "a measured one from the Crystallography Open Database"}, "ground_state": {"method": "r²SCAN+U+rVV10", "program": "our DFT code", "energy_above_hull_meV_per_atom": 120, "magnetic_order": "antiferromagnetic"}, "notes_on_the_results": {"notes": ["The remaining notes are on the crystal's structure and ground state.", "In rougher runs, whose k-points may differ, another magnetic order lies only 2.3 meV per Mn above the one that is given, and has a gap in r²SCAN+U+rVV10 that is about 0.4 eV narrower."]}, "run_times": {"this_property": ["Our DFT code, r²SCAN+U+rVV10 single point with Bader charges (48 atoms, 96 k-points, spin-polarised): 2.3 min on 16 vCPUs (AMD EPYC)."]}}